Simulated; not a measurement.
{"title": "Selective deposition: Ru(EtCp)₂ [bis(ethylcyclopentadienyl)ruthenium] on a layer of the inhibitor CF₃COOH [trifluoroacetic acid] on bare Cu(111)", "layer": {"each_molecule_binds_by": "CF₃COOH → C₂O₂F₃* + ½ H₂", "molecules_in_the_full_cell": 9, "molecules_per_nm2": 6.1, "note": "The layer is taken as given here, whether or not it would form and last at a process's temperature."}, "notation": "A star marks what is bound to the surface, and an inhibitor's group is written as its formula in square brackets.", "series": [{"series": "Selective deposition: Ru(EtCp)₂ [bis(ethylcyclopentadienyl)ruthenium] on a layer of CF₃COOH [trifluoroacetic acid] on each surface", "what_changes": "the surface"}, {"series": "Selective deposition: each precursor on a layer of CF₃COOH [trifluoroacetic acid] on bare Cu(111)", "what_changes": "the precursor"}, {"series": "Selective deposition: Ru(EtCp)₂ [bis(ethylcyclopentadienyl)ruthenium] on a layer of each inhibitor on bare Cu(111)", "what_changes": "the inhibitor"}], "method": {"slab": "The slab was cut from the bulk crystal, with 4 atomic layers. The lowest 2 are held at the bulk's places. Its pattern was then repeated in a wider cell. Learned potentials proposed the layer's packing. For this record DFT relaxed all but the 54 held atoms of the slab's 171 (Cu₁₀₈C₁₈O₁₈F₂₇), in a periodic cell of 13.08 by 13.08 Å at 120° (1.48 nm²) that is 32.5 Å high. Those atoms and that height are the full layer's.", "dft": "Plane-wave PAW DFT, with a cutoff of 570 eV (around which the plane waves fade out), a 2×2 mesh of k-points shifted from Γ by 0.5 and 0.5 of a step, Gaussian smearing of 0.2 eV and a dipole correction. Each gas is one molecule in a box, at the same cutoff. Structures were converged on r²SCAN+rVV10's own forces, to 0.05 eV/Å, or at worst 0.1, unless a doubt says otherwise, by our optimiser, in which a learned potential only chooses the next point. Each energy is then a single point with a search for lower electronic states, magnetic ones included. The values in optB88-vdW and rev-vdW-DF2 are such single points on r²SCAN+rVV10's structures, and not those methods' own minima or saddles.", "search": "The structures were proposed by the potential PET-MAD (PET-MAD-S 1.6, learned from r²SCAN without spin), with D3(BJ) added. For binding, the whole precursor was dropped on the layer from up to 26 starts, and the lowest were briefly annealed with the layer. A reaction's own start counts as bound too, unless the potential's way in to it has a hump that would hinder it. A lower start behind such a hump is noted, or listed as a reaction if it binds by over 1.8 eV. Each search's energies count from the lowest, in DFT, of a few forms of the layer alone, among them any lower one that it had itself made. These reactions were searched, unless a note says otherwise: up to three sorts with the face itself, at the roomiest places that the layer leaves, and the likeliest of a few sorts of attack on the inhibitor. For each, the precursor was lowered into the layer from up to 26 starts, held with its bonds half made, and annealed. The lowest structures were climbed to saddles, or scanned along those bonds. Where the top was low, the precursor was also drawn back out by stages, to look for a higher point on its way in. DFT then converged the best path's top and its products, but didn't follow the path between them. A saddle has a negative curvature in DFT along the reacting bonds, and may have soft unstable motions besides. Where none was reached, the top is a structure that springs held, without the springs' energy, which can lie above or below the true saddle. Where the way in has a top too, the values are for the one whose free energy at 500 K is estimated to be higher, and each rate takes whichever is higher by its own method and temperature. One search or more was repeated with springs that keep the face's reacting atoms or the attacked inhibitor in place, as its first path had strayed. That can also bar a real path, such as one that pulls an atom out of the face. A second learned potential also annealed some of the best structures, and its structure is used where DFT found that clearly lower. A lower pose or path, or another reaction altogether, may exist.", "states": "All of these are r²SCAN+rVV10's, unless a key names another method. An atom's number is its place in the cell, and a bonded neighbour is any atom within about 1.3 times the sum of the covalent radii, which at a saddle can be a mere contact. Energies count from the surface before the step, with any arriving gas far away. Atoms' moments are Hirshfeld's. The dipole is the whole cell's, and is positive where its positive end is on top. The room above a site is the mean distance to the inhibitors' nearest heavy atom from points 1.5, 3 and 4.5 Å above it, each counted up to 6 Å. Positions are those of the precursor and the atoms that hold it, with the vacuum along +z.", "rates": "Rates are by transition-state theory, from each named method's energies on r²SCAN+rVV10's structures, with a value for each temperature. The spread is the range of the methods' logarithms. rev-vdW-DF2 and optB88-vdW are close kin, so their agreement shows little. Gases are ideal, with their translation, rigid rotation, symmetry number and spin. Estimated vibrations come from a rule of ours, which turns a gas's rigid motions into soft vibrations and is fitted to calculated ones, so their prefactors are only typical ones. On 919 calculated states, most of them outside that fit, it misses the free energy's thermal part by 12% on average (about 13-fold in a rate at 280 °C), and by far more with bulky ligands, so it's shifted to match a like calculated state where there is one. For a bulky precursor that is bonded or reacting on an insulator's layer, that shift instead comes from fits of ours to how tightly its structure is held, made on about 4,000 calculated states. With each face left out in turn, they miss those states' thermal part by 5% on average (about threefold in a rate at 250 °C). They're less sure in the most crowded states, and at a top that is no saddle. On a conductor's layer the same fits are used, and are less sure, since they were made on insulators. They're corrected there by half of their mean miss on the clean face, for that precursor or else for others. Every site is taken to cover 0.2 nm², to match the calculated one, to ignore its neighbours and to trap each molecule that strikes it while it's empty. Desorption follows from that by detailed balance. “At once” marks a constant over kT/h, about 10¹³ s⁻¹, where this theory fails and no spread is given. A reaction's rate is how fast an unreacted site is converted for good, if that were its only reaction. A product can fall back until its by-product leaves, or until a further step uses it up, which is assumed to take a second. Only the time that a site spends unreacted is counted, so a rate can exceed that step's. An H atom that splits off an arriving molecule on a metal is assumed not to return. The rate includes the wait for a molecule, so it can't exceed the collisions, and methods that all reach that limit may still differ on the barrier. Tunnelling, other conformers and a weakly bound molecule's free gliding are left out, so the spread isn't the whole error. These are single steps on an ideal face, and not rates of growth."}, "known_errors": ["This method's transition states missed our check against measurements: r²SCAN+rVV10 put 18 of 19, mostly of small molecules on silicon and metals, lower against the gas than experiments do, and was off by 0.38 eV on average (76% of their mean size, or 3.7 decades in a rate at 250 °C), and rev-vdW-DF2 by 0.30 eV (59%). A second check judged r²SCAN+rVV10's mean errors by pass marks that we fixed beforehand. Its measurements are mostly of small molecules, and its desorptions mostly of weakly bound ones, near 200 K. The 55 free-energy barriers to desorption from metals were 22% off, mostly too high, which passes, but is no better than guessing one value for all (rev-vdW-DF2 was 30% off, mostly too low, and misses). Without Au and Ag r²SCAN+rVV10's error is 32%, which would miss. The 31 on bare oxides and graphite were 18% off, which passes (rev-vdW-DF2 was 29% off, and misses). The 20 prefactors of desorption were 1.5 decades off, mostly too high, which only just passes, but is no better than guessing one value for all. The 16 free-energy barriers to a first reaction on metals were 26% off, mostly too low, which misses (rev-vdW-DF2 was 26% off, mostly too low, and misses). The 14 free-energy barriers to a layer's decomposition on metals were 51% off, mostly too high, which misses, and is no better than guessing one value for all (rev-vdW-DF2 was 50% off, and misses). The worst was four times too high, in a perfect layer that left its fragments no free site, and 3 more layers gave no value. The 10 chances that a precursor reacts at a collision were 4.2 decades off, too high in 8, which misses, and is no better than guessing one value for all (rev-vdW-DF2 was 4.0 decades off, too high in 8, and misses). About half of those references are our estimates from the dose that saturates a face, whereas the calculation is for its best site. The 12 chances that H₂ or CH₄ reacts at a collision with a metal were 1.6 decades off, too high in 12, which passes (rev-vdW-DF2 was 1.0 decades off, too high in 10, and passes). The 43 full layers' densities were 27% off, which misses. On metals the outcome was right for 42 of 43 molecules that react on heating, and 18 of 27 that leave whole, which misses. Another 5 of its slowest cases hadn't ended. No rate was checked for a precursor of Mo, Ru or Hf, on a native oxide, or for any precursor on a layer.", "The layer is one packing in a small periodic cell, on an ideal slab, and a missing molecule repeats in every cell. A real layer has a range of gaps, and boundaries and dirt, and can spread aside to make room. A co-reactant can also change it, as by hydrolysing a silane's remaining ligands. So these numbers don't say whether a real film grows. No barrier in a layer has been checked against a measurement.", "Forty cases on layers were searched again, from another seed and with twice the effort. In r²SCAN+rVV10, 76 bound states moved by 0.06 eV on average (5% of the binding), and three were lower by 0.2 to 0.9 eV. 126 reactions' tops moved by 0.15 eV (13% of their mean distance from the gas's level): 12 were lower by 0.2 to 1.3 eV, and 14 higher by 0.2 to 1.0. So the fastest rate at 250 °C moved over a hundredfold on 17 of 75 faces. Both searches share their potentials and their rules for sites, and can miss the same path.", "Outside the rates, energies are electronic ones, extrapolated to no smearing, with no zero-point, thermal or entropy terms and no spin–orbit coupling. They hold for this slab and coverage, and the slab's size wasn't varied for this case.", "These are calculated steps on ideal slabs, and no forecast of whether or where a film grows, even where the methods agree. A rule that we built on such steps called 22 of 50 published cases of selective deposition rightly (44%), where always saying “no selectivity” gets 25."], "on_the_full_layer": {"the_layer_alone": {"room_above_the_roomiest_site_Å": 1.3, "work_function_eV": 6.32, "dipole_e_Å": -1.14}, "binding": {"doubts": ["Some of these results are doubtful; see the notes after them."], "value": {"quantity": "adsorption energy of the whole precursor, which is negative where it binds", "eV": {"r²SCAN+rVV10": -0.92, "optB88-vdW": -1.23, "rev-vdW-DF2": -0.87}, "agreement": "The slab's 3 methods with dispersion agree on the sign, and span 0.36 eV, or 39% of r²SCAN+rVV10's value."}, "held_by": "the charge that it has traded with the surface, with no bond or hydrogen bond, going by distances", "shortest_distances_Å": {"its H to an inhibitor's F": 2.27}, "height_of_its_Ru_above_the_undisturbed_layer's_highest_heavy_atom_Å": 3.6, "bader_charge_of_the_bound_molecule_e": 0.41, "notes_on_the_results": {"doubts": ["The bound precursor is partly or wholly an ion, with no bond to the face or the layer. Such ions repel, so this binding holds only for about one to a cell, and doesn't show that they would fill the sites. No hybrid checked that transfer of charge, which semilocal functionals tend to overstate."]}}, "reactions": [{"sort": "scission of its Ru–EtCp bond", "equation": "Ru(EtCp)₂ → Ru(EtCp)* + EtCp*", "outcome": "Its products didn't keep their bonds as DFT relaxed them."}, {"sort": "scission of one of its C–H bonds", "equation": "Ru(EtCp)₂ → C₁₄H₁₇Ru* + H*, by C–H scission", "outcome": "Its products didn't keep their bonds as DFT relaxed them."}, {"sort": "an attack at the O that anchors the inhibitor, with a ligand going to the face's Cu", "equation": "[C₂F₃O₂]* + Ru(EtCp)₂ → EtCp* + [C₂F₃O₂]Ru(EtCp)*", "outcome": "Its products didn't keep their bonds as DFT relaxed them."}], "rates": {"celsius": [150, 250, 350], "gas_pressure_Pa": 10, "log10_collisions_with_a_site_per_second": [4.2, 4.1, 4.1], "the_whole_molecule": {"vibrations": "estimated", "entropy_of_adsorption_J_per_mol_K_at_250_C_and_1_bar": -198, "desorption": {"log10_prefactor_per_second_at_250_C": 18.2, "arrhenius_activation_energy_eV_at_250_C": {"r²SCAN+rVV10": 0.81, "rev-vdW-DF2": 0.76, "optB88-vdW": 1.11}, "log10_rate_constant_per_second": {"r²SCAN+rVV10": [8.6, 10.5, 11.7], "rev-vdW-DF2": [9.2, 10.9, 12.1], "optB88-vdW": [5.0, 7.5, 9.2], "spread": [4.2, 3.4, 2.9]}}, "log10_share_of_sites_taken_if_it_did_not_react": {"r²SCAN+rVV10": [-4.4, -6.3, -7.6], "rev-vdW-DF2": [-5.0, -6.8, -8.0], "optB88-vdW": [-0.9, -3.4, -5.1], "spread": [4.1, 3.4, 2.9]}}}, "notes_on_the_results": {"doubts": ["No reaction with lasting products was found, which doesn't show that there is none."]}}, "on_the_layer_with_one_molecule_missing": {"the_layer_alone": {"room_above_the_roomiest_site_Å": 2.5, "work_function_eV": 6.23, "dipole_e_Å": -1.06}, "binding": {"doubts": ["Some of these results are doubtful; see the notes after them."], "value": {"quantity": "adsorption energy of the whole precursor, which is negative where it binds", "eV": {"r²SCAN+rVV10": -1.11, "optB88-vdW": -1.4, "rev-vdW-DF2": -0.94}, "agreement": "The slab's 3 methods with dispersion agree on the sign, and span 0.46 eV, or 41% of r²SCAN+rVV10's value."}, "held_by": "the charge that it has traded with the surface, with no bond or hydrogen bond, going by distances", "shortest_distances_Å": {"its H to the face's Cu": 2.39}, "height_of_its_Ru_above_the_undisturbed_layer's_highest_heavy_atom_Å": 2.7, "bader_charge_of_the_bound_molecule_e": 0.43, "notes_on_the_results": {"doubts": ["The bound precursor is partly or wholly an ion, with no bond to the face or the layer. Such ions repel, so this binding holds only for about one to a cell, and doesn't show that they would fill the sites. No hybrid checked that transfer of charge, which semilocal functionals tend to overstate."]}}, "reactions": [{"sort": "scission of its Ru–EtCp bond", "equation": "Ru(EtCp)₂ → Ru(EtCp)* + EtCp*"}, {"sort": "scission of one of its C–H bonds", "equation": "Ru(EtCp)₂ → C₁₄H₁₇Ru* + H*, by C–H scission", "outcome": "DFT converged a saddle, which in the learned potential leads from the whole precursor to the products. On the way in between the inhibitors, the potential found no hump that lay above both its own top of the reaction and a level 1.1 eV under the gas.", "values": [{"quantity": "energy of the saddle, from the layer and the gas apart", "eV": {"r²SCAN+rVV10": 0.48, "optB88-vdW": 0.32, "rev-vdW-DF2": 0.74}, "agreement": "The slab's 3 methods with dispersion agree on the sign, and span 0.42 eV, or 88% of r²SCAN+rVV10's value."}, {"quantity": "barrier, from the bound precursor to the saddle", "eV": {"r²SCAN+rVV10": 1.59, "optB88-vdW": 1.72, "rev-vdW-DF2": 1.68}, "agreement": "The slab's 3 methods with dispersion span 0.13 eV, or 8% of r²SCAN+rVV10's value."}, {"quantity": "that top less the same reaction's on the clean face, each from its own reactants apart, in its own cell and at its own best site, which needn't be the same one", "eV": {"r²SCAN+rVV10": 0.53, "optB88-vdW": 0.15, "rev-vdW-DF2": 0.4}, "agreement": "The slab's 3 methods with dispersion agree on the sign, and span 0.38 eV, or 72% of r²SCAN+rVV10's value."}, {"quantity": "reaction energy with all the products on the surface, from the layer and the gas apart", "eV": {"r²SCAN+rVV10": 0.33, "optB88-vdW": 0.15, "rev-vdW-DF2": 0.61}, "agreement": "The slab's 3 methods with dispersion agree on the sign, and span 0.46 eV, or 139% of r²SCAN+rVV10's value."}], "states": [{"state": "the reaction's top", "energy_eV": 0.48, "lengths_Å": {"C169–H176": 2.01, "H176–Cu99": 1.63, "C169–Cu99": 2.27}, "height_of_its_Ru_above_the_undisturbed_layer's_highest_heavy_atom_Å": 2.2, "bonded_neighbours_Å": {"Cu99": "H176 1.63, C169 2.27, 9 Cu at 2.47 to 2.81", "C169": "H178 1.09, H177 1.09, C168 1.52, Cu99 2.27", "H176": "Cu99 1.63, Cu108 1.76, Cu95 1.78"}, "bader_charges_e": {"Cu99": 0.21, "C169": -0.15, "H176": -0.18}, "moments_muB": {"cell": 0.24, "Cu99": -0.01, "C169": -0.03, "H176": 0.0}, "work_function_eV": 4.8, "dipole_e_Å": 0.11}, {"state": "the products on the surface", "energy_eV": 0.33, "lengths_Å": {"C169–H176": 2.54, "H176–Cu99": 1.71, "C169–Cu99": 2.06}, "height_of_its_Ru_above_the_undisturbed_layer's_highest_heavy_atom_Å": 2.1, "bonded_neighbours_Å": {"Cu99": "H176 1.71, C169 2.06, Cu100 2.46, Cu82 2.47, Cu95 2.51, Cu108 2.58, Cu94 2.60, Cu89 2.65", "C169": "H177 1.09, H178 1.09, C168 1.54, Cu99 2.06", "H176": "Cu108 1.63, Cu95 1.69, Cu99 1.71"}, "bader_charges_e": {"Cu99": 0.27, "C169": -0.19, "H176": -0.25}, "moments_muB": {"cell": 0.41, "Cu99": 0.0, "C169": 0.0, "H176": 0.0}, "work_function_eV": 4.74, "dipole_e_Å": 0.16}], "positions_Å": {"the reaction's top": "Cu95 -3.65 8.77 12.10; Cu99 -3.60 6.33 12.50; Cu108 -5.75 7.53 12.07; Ru165 -4.68 7.39 19.03; C166 -3.29 6.20 17.84; C167 -3.71 7.31 17.03; C168 -4.34 7.28 15.65; C169 -3.26 6.85 14.67; C170 -3.31 8.50 17.72; C171 -2.64 8.14 18.92; C172 -2.62 6.71 18.99; H173 -3.42 5.16 17.62; H174 -5.18 6.60 15.61; H175 -4.70 8.28 15.42; H176 -4.39 7.57 13.19; H177 -2.94 5.81 14.77; H178 -2.41 7.54 14.64; H179 -3.48 9.50 17.38; H180 -2.22 8.82 19.64; H181 -2.18 6.12 19.78; C182 -5.41 7.30 21.07; C183 -5.82 8.55 20.51; C184 -5.48 9.90 21.05; C185 -5.34 11.00 20.00; C186 -6.67 8.25 19.40; C187 -6.79 6.82 19.30; C188 -6.01 6.24 20.33; H189 -4.74 7.19 21.92; H190 -6.26 10.19 21.77; H191 -4.56 9.82 21.63; H192 -4.54 10.75 19.30; H193 -5.11 11.95 20.46; H194 -6.26 11.12 19.42; H195 -7.14 8.97 18.75; H196 -7.36 6.28 18.56; H197 -5.88 5.18 20.51"}}, {"sort": "an attack at the O that anchors the inhibitor, with a ligand going to the face's Cu", "equation": "[C₂F₃O₂]* + Ru(EtCp)₂ → EtCp* + [C₂F₃O₂]Ru(EtCp)*", "outcome": "Its products didn't keep their bonds as DFT relaxed them."}], "rates": {"celsius": [150, 250, 350], "gas_pressure_Pa": 10, "log10_collisions_with_a_site_per_second": [4.2, 4.1, 4.1], "the_whole_molecule": {"vibrations": "estimated", "entropy_of_adsorption_J_per_mol_K_at_250_C_and_1_bar": -198, "desorption": {"log10_prefactor_per_second_at_250_C": 18.2, "arrhenius_activation_energy_eV_at_250_C": {"r²SCAN+rVV10": 1.0, "rev-vdW-DF2": 0.82, "optB88-vdW": 1.28}, "log10_rate_constant_per_second": {"r²SCAN+rVV10": [6.4, 8.6, 10.2], "rev-vdW-DF2": [8.4, 10.3, 11.6], "optB88-vdW": [2.9, 5.9, 7.9], "spread": [5.5, 4.4, 3.7]}}, "log10_share_of_sites_taken_if_it_did_not_react": {"r²SCAN+rVV10": [-2.2, -4.5, -6.1], "rev-vdW-DF2": [-4.2, -6.2, -7.5], "optB88-vdW": [0.0, -1.8, -3.8], "spread": [4.2, 4.4, 3.7]}}, "reactions": [{"equation": "Ru(EtCp)₂ → Ru(EtCp)* + EtCp*"}, {"equation": "Ru(EtCp)₂ → C₁₄H₁₇Ru* + H*, by C–H scission", "note": "By r²SCAN+rVV10 at 150 °C its H could return within a second, so its rate holds only if that H is carried off.", "vibrations": "estimated", "over_its_transition_state_from_the_bound_molecule": {"log10_prefactor_per_second_at_250_C": 12.9, "arrhenius_activation_energy_eV_at_250_C": {"r²SCAN+rVV10": 1.42, "rev-vdW-DF2": 1.5, "optB88-vdW": 1.54}, "log10_rate_constant_per_second": {"r²SCAN+rVV10": [-4.0, -0.8, 1.4], "rev-vdW-DF2": [-5.0, -1.6, 0.7], "optB88-vdW": [-5.5, -2.0, 0.4], "spread": [1.5, 1.2, 1.0]}}, "log10_reverse_rate_constant_per_second": {"r²SCAN+rVV10": [11.2, 11.5, 11.7], "rev-vdW-DF2": [11.5, 11.8, 11.9], "optB88-vdW": [11.0, 11.3, 11.6], "spread": [0.5, 0.5, 0.3]}, "log10_chance_that_a_colliding_molecule_reacts_before_it_leaves": {"r²SCAN+rVV10": [-10.4, -9.5, -8.8], "rev-vdW-DF2": [-13.5, -12.0, -10.9], "optB88-vdW": [-8.4, -7.9, -7.5], "spread": [5.1, 4.1, 3.4]}, "log10_rate_per_site_per_second_if_it_were_the_only_reaction": {"r²SCAN+rVV10": [-6.2, -5.3, -4.7], "rev-vdW-DF2": [-9.3, -7.8, -6.8], "optB88-vdW": [-5.5, -3.8, -3.4], "spread": [3.8, 4.0, 3.4]}}]}}, "run_times": ["annealing of the layer with the learned potential PET-MAD and D3(BJ), 2 runs (164 to 171 atoms): 449 to 722 s each on 16 vCPUs (AMD EPYC).", "search for the precursor's poses on the layer with the learned potential PET-MAD and D3(BJ), 2 runs (197 to 204 atoms): 1,206 to 1,212 s each on 16 vCPUs (AMD EPYC).", "search for the precursor's reaction in the layer with the learned potential PET-MAD and D3(BJ), 8 runs (197 to 204 atoms): 3,602 to 5,761 s each on 16 vCPUs (AMD EPYC, Intel Xeon).", "r²SCAN+rVV10 relaxation of a molecule in the DFT code, with the learned potential PET-MAD choosing the steps (33 atoms): 97 s on 16 vCPUs (AMD EPYC).", "r²SCAN+rVV10 single point of a molecule in the DFT code, with a search for lower electronic states (33 atoms): 42 s on 16 vCPUs (AMD EPYC).", "r²SCAN+rVV10 relaxation, with the learned potential PET-MAD choosing the steps, 5 runs (204 atoms): 339 to 2,030 s each on 32 vCPUs (AMD EPYC, Intel Xeon).", "anneals by molecular dynamics, and relaxations with a learned potential, and not DFT, 6 runs (197 to 204 atoms): 156 to 228 s each on one shared H100.", "r²SCAN+rVV10 single point, with a search for lower electronic states, 5 runs (197 to 204 atoms): 1,161 to 6,160 s each on 32 vCPUs (AMD EPYC, Intel Xeon).", "r²SCAN+rVV10 relaxation, with the learned potential PET-MAD choosing the steps, 8 runs (164 to 197 atoms): 113 to 2,110 s each on 16 vCPUs (AMD EPYC, Intel Xeon).", "r²SCAN+rVV10 single point, with a search for lower electronic states, 4 runs (164 to 197 atoms): 1,781 to 10,574 s each on 16 vCPUs (AMD EPYC, Intel Xeon).", "r²SCAN+rVV10 search for a saddle in the DFT code, with the learned potential PET-MAD choosing the steps, 2 runs (204 atoms): 1,400 to 2,601 s each on 32 vCPUs (AMD EPYC, Intel Xeon).", "rev-vdW-DF2 single point, with a search for lower electronic states, 2 runs (164 to 171 atoms): 1,486 to 4,329 s each on 16 vCPUs (AMD EPYC, Intel Xeon).", "a run of the DFT code that needed more memory, 3 runs (171 to 197 atoms): 1,269 to 3,243 s each on 16 vCPUs (Intel Xeon).", "optB88-vdW single point, with a search for lower electronic states, 8 runs (171 to 204 atoms): 421 to 1,785 s each on 32 vCPUs (AMD EPYC, Intel Xeon).", "rev-vdW-DF2 single point of a molecule in the DFT code, with a search for lower electronic states (33 atoms): 40 s on 16 vCPUs (AMD EPYC).", "optB88-vdW single point of a molecule in the DFT code, with a search for lower electronic states (33 atoms): 45 s on 16 vCPUs (AMD EPYC).", "rev-vdW-DF2 single point, with a search for lower electronic states, 7 runs (197 to 204 atoms): 514 to 1,351 s each on 32 vCPUs (AMD EPYC, Intel Xeon).", "r²SCAN+rVV10 held relaxation, with the learned potential PET-MAD choosing the steps (197 atoms): 966 s on 16 vCPUs (Intel Xeon).", "r²SCAN+rVV10 search for a saddle in the DFT code, with the learned potential PET-MAD choosing the steps, 2 runs (197 atoms): 920 to 1,669 s each on 16 vCPUs (AMD EPYC, Intel Xeon).", "optB88-vdW single point, with a search for lower electronic states (164 atoms): 1,359 s on 16 vCPUs (AMD EPYC)."]}